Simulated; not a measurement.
{"property": "the equilibrium shape of a monolayer island, and the repulsion between steps, from series of vicinal faces", "crystal": "hcp Co", "terrace": "(0001)", "series": ["Steps on Co(0001), by the step's direction"], "method": "Plane-wave PAW DFT in VASP 6.6.1, in r²SCAN+rVV10, PBEsol, RPBE and LDA, with the dataset Co (made for PBE), a cutoff of 400 eV and 0.3 eV of first-order Methfessel–Paxton smearing, from which the energies are extrapolated to none. In rVV10, b is 11.95. PBEsol relaxed the atoms, keeping their symmetry, until no force passed 0.009 eV/Å, with rough real-space projectors and 16 to 36 k-points in the whole zone. Each method's energy is a single point on that structure, stretched to the method's own bulk lattice, on 80 to 168 k-points in PBEsol and as dense a mesh in the others. Each slab's energy includes a small correction for the truncation of its Ewald sum. The runs began ferromagnetic, with collinear spins. There is no spin–orbit, zero-point or thermal term. No reconstruction was tried, though some real faces and edges have one. The slabs are about 18 Å thick.", "definitions": "A step's energy is that of a vicinal face, which is a regular staircase of steps one layer high, less that of its terraces, from flat slabs, for each length of step. Where an edge can end in several ways the lowest counts. The crystal's two sorts of layer take turns, so these energies are means for both, and the shape treats A and B steps as alike, though a real island has unequal sides. Elastic and dipolar forces between steps add a strength over the squared width to the lone step's energy. The fit takes that form. Its ± adds in quadrature its standard error, from few points, and its change when the terraces' energy comes from the two flat slabs of the nearest thicknesses in place of a line through all. It leaves out other errors that the points share. These terraces are narrow, and electronic interactions, which can have either sign, may outweigh that term, so a strength isn't resolved if it's within about three errors of zero, or if the energies change little more with the width than in the numerical checks. The ratios and the shape use each step's widest terraces, and not the fit. The shape is Wulff's construction for a large island one layer high at 0 K, from these directions alone. At real temperatures kinks round its corners.", "known_errors": "This method missed our check against eight ratios of step energies from measured island shapes, which are at finite temperature. r²SCAN+rVV10's median error was 14% (PBEsol 12%, LDA 10%, RPBE 21%), against our mark of 5%, and 15% for guessing that all steps are alike. It was within 7% on Cu(111), Cu(100), Al(111) and Pb(111), and 22% high on Pt(111). Those figures are for Al's first slabs, which were 18 Å thick. At 24 Å, with a denser k-mesh and wider smearing, r²SCAN+rVV10's ratio for Al(111) goes from 3% low to 7% low, which puts the wrong step lowest. In PBEsol tests, steps' energies on Cu(111), Cu(100), Ru(0001), Mo(110) and Ir(111) stayed within ±1.5% in slabs 16 to 24 Å thick. Al's were up to 17% higher at 18 Å than at 24 Å with a denser k-mesh and wider smearing. From 24 to 36 Å, four of Al's then stayed within ±3%. One on Ir(110) varied by ±9% from 18 to 30 Å, one on Pb(100) by ±10% from 18 to 24 Å, and one on Pb(111) by ±13% from 18 to 36 Å. On wide terraces of Cu and Ag, a k-mesh 1.7 times as dense each way moved them by 1 to 3%. So a ratio within about 5% of one isn't resolved. For cobalt, r²SCAN+rVV10 may be unreliable. Unlike PBEsol, RPBE and the LDA, it puts the fcc crystal below the hcp one in our runs, and its energies of steps on fcc Co(100) are 53 to 71% above PBEsol's.", "steps": {"the close-packed steps (A and B in turn)": {"vicinal_faces": ["(01-14)", "(01-16)", "(01-18)", "(0 1 -1 10)"], "terraces'_widths_in_PBEsol_ang": [4.3, 6.4, 8.5, 10.6], "energies_meV_per_ang": {"r²SCAN+rVV10": [185.4, 190.3, 191.1, 195.7], "PBEsol": [193.8, 193.9, 193.4, 195.0], "RPBE": [153.0, 154.8, 155.1, 155.9], "LDA": [208.0, 207.4, 207.0, 207.6]}, "each_one's_largest_change_in_PBEsol_on_a_thinner_slab_or_a_coarser_k_mesh_meV_per_ang": [1.8, 0.3, 0.7, 1.3], "fitted_lone_step's_energy_meV_per_ang": {"r²SCAN+rVV10": "195.5 ± 5.4", "PBEsol": "194.3 ± 1.2", "RPBE": "156.1 ± 1.0", "LDA": "207.1 ± 0.9"}, "fitted_strength_of_repulsion_meV_ang": {"r²SCAN+rVV10": "-190 ± 80", "PBEsol": "-11 ± 24", "RPBE": "-59 ± 14", "LDA": "15 ± 14"}, "sides_that_symmetry_makes_alike": 6, "share_of_the_island's_outline_percent": {"r²SCAN+rVV10": 52, "PBEsol": 84, "RPBE": 82, "LDA": 87}}, "the open step along [1-100]": {"vicinal_faces": ["(11-24)", "(11-26)", "(11-28)", "(1 1 -2 10)"], "terraces'_widths_in_PBEsol_ang": [2.5, 3.7, 4.9, 6.1], "energies_meV_per_ang": {"r²SCAN+rVV10": [200.8, 192.5, 194.9, 196.9], "PBEsol": [222.5, 215.2, 215.4, 215.1], "RPBE": [174.3, 170.0, 169.8, 171.1], "LDA": [240.7, 231.0, 232.2, 231.0]}, "each_one's_largest_change_in_PBEsol_on_a_thinner_slab_or_a_coarser_k_mesh_meV_per_ang": [0.1, 2.1, 1.7, 0.5], "fitted_lone_step's_energy_meV_per_ang": {"r²SCAN+rVV10": "193.5 ± 4.1", "PBEsol": "212.8 ± 1.3", "RPBE": "169.1 ± 1.3", "LDA": "228.4 ± 1.8"}, "fitted_strength_of_repulsion_meV_ang": {"r²SCAN+rVV10": "37 ± 32", "PBEsol": "55 ± 13", "RPBE": "30 ± 13", "LDA": "68 ± 19"}, "sides_that_symmetry_makes_alike": 6, "share_of_the_island's_outline_percent": {"r²SCAN+rVV10": 48, "PBEsol": 16, "RPBE": 18, "LDA": 13}}}, "lowest_step": {"r²SCAN+rVV10": "the close-packed steps (A and B in turn)", "PBEsol": "the close-packed steps (A and B in turn)", "RPBE": "the close-packed steps (A and B in turn)", "LDA": "the close-packed steps (A and B in turn)"}, "ratios_of_energies_to_that_of_the close-packed steps (A and B in turn)": {"the open step along [1-100]": {"r²SCAN+rVV10": 1.01, "PBEsol": 1.1, "RPBE": 1.1, "LDA": 1.11}}, "island's_greatest_width_divided_by_its_least": {"r²SCAN+rVV10": 1.04, "PBEsol": 1.11, "RPBE": 1.1, "LDA": 1.11}, "bulk_lattices_ang": {"r²SCAN+rVV10": {"a": 2.465, "c": 4.004}, "PBEsol": {"a": 2.454, "c": 3.961}, "RPBE": {"a": 2.514, "c": 4.067}, "LDA": {"a": 2.43, "c": 3.918}}, "bulk_moments_muB": {"r²SCAN+rVV10": 1.8, "PBEsol": 1.59, "RPBE": 1.66, "LDA": 1.51}, "run_times": ["r²SCAN+rVV10 fit of a bulk lattice, in VASP (2 atoms): 2,502 s on 16 vCPUs (AMD EPYC).", "PBEsol fit of a bulk lattice, in VASP (2 atoms): 775 s on 16 vCPUs (AMD EPYC).", "RPBE fit of a bulk lattice, in VASP (2 atoms): 839 s on 16 vCPUs (AMD EPYC).", "LDA fit of a bulk lattice, in VASP (2 atoms): 757 s on 16 vCPUs (AMD EPYC).", "PBEsol relaxation of a slab, in VASP, 14 runs (36 to 90 atoms): 583 to 6,328 s each on 32 vCPUs (AMD EPYC, Intel Xeon).", "r²SCAN+rVV10 single point of a slab, in VASP, 8 runs (36 to 90 atoms): 5,114 to 34,173 s each on 32 vCPUs (AMD EPYC).", "PBEsol relaxation of a slab, in VASP, 12 runs (4 to 26 atoms): 92 to 1,132 s each on 16 vCPUs (AMD EPYC).", "r²SCAN+rVV10 single point of a slab, in VASP, 11 runs (4 to 13 atoms): 353 to 4,130 s each on 16 vCPUs (AMD EPYC, Intel Xeon).", "PBEsol single point of a slab, in VASP, 22 runs (36 to 90 atoms): 1,388 to 34,270 s each on 32 vCPUs (AMD EPYC, Intel Xeon).", "PBEsol single point of a slab, in VASP, 13 runs (4 to 26 atoms): 109 to 1,658 s each on 16 vCPUs (AMD EPYC).", "RPBE single point of a slab, in VASP, 8 runs (36 to 90 atoms): 2,587 to 22,102 s each on 32 vCPUs (AMD EPYC, Intel Xeon).", "RPBE single point of a slab, in VASP, 11 runs (4 to 13 atoms): 114 to 1,764 s each on 16 vCPUs (AMD EPYC).", "LDA single point of a slab, in VASP, 8 runs (36 to 90 atoms): 2,687 to 59,661 s each on 32 vCPUs (AMD EPYC, Intel Xeon).", "LDA single point of a slab, in VASP, 11 runs (4 to 13 atoms): 99 to 1,469 s each on 16 vCPUs (AMD EPYC).", "PBEsol relaxation of a slab, in VASP, which ended unfinished, 2 runs (90 atoms): 7,477 to 16,104 s each on 32 vCPUs (AMD EPYC, Intel Xeon)."]}